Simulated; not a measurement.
{"formula": "Sc3Pd2CuAl3", "space_group": "P-62m", "property": "orbital make-up of the electronic states", "method": {"name": "r²SCAN, with Löwdin's projections of the states", "program": "our DFT code", "known_error": "In our tests on 61 crystals, our DFT code and VASP agreed within 0.05 eV on a centre and 1 point on a share nine times in ten, but another choice of orbitals often changes a share by 10 to 60% of itself, and typically moves a centre by 0.1 eV, or by 0.3 for an early metal's d and 0.7 for a metal's p."}, "notes": ["Our DFT code projects the states on free atoms' orbitals, made orthogonal by Löwdin's method, and our own script averages over energy, so counts and shares are approximate.", "A shell's centre is the mean energy of the middle 80% of its filled states, over all its element's atoms, and its marks are the means around their 10% and 90% points. Its count includes its share of the bonds, so a formally empty shell has one too.", "Energies are from the Fermi level, and states are counted down to −12 eV, or −17 for Sc 3d and Al 3p. A shell may have gaps between its marks, so its centre is a mean and needn't be a level. Weight in a distant band can pull a mark far out, and the centre too.", "Densities of states are of both spins, and are converged to about 5%, except beside narrow peaks and in dips. Those at the Fermi level are averaged over about 0.1 eV, so beside a steep edge they take in its tail.", "The rest of the states lies in shells that aren't named, such as most elements' outer s, or in no orbital, as between the atoms. Most metals' empty p shells aren't projected on, so their neighbours' counts and shares take in part of that weight.", "The d shell of Sc is wide enough to take in part of the neighbours' states, so its weight in the filled states and at the Fermi level can be too high."], "structure": {"cell": {"a": 7.212, "c": 3.414}, "sites": [["Sc", "3f", 0.4047, 0, 0], ["Pd", "2d", "1/3", "2/3", 0.5], ["Cu", "1a", 0, 0, 0], ["Al", "3g", 0.7476, 0, 0.5]], "relaxed_in": "r²SCAN", "starting_structure": "a calculated one from the Open Quantum Materials Database"}, "values": {"filled_shells": {"Sc 3d": {"electrons_per_atom": 1.8, "centre_eV": -2.07, "lower_mark_eV": -4.9, "upper_mark_eV": -0.2}, "Pd 4d": {"electrons_per_atom": 9.3, "centre_eV": -3.77, "lower_mark_eV": -4.5, "upper_mark_eV": -2.6}, "Cu 3d": {"electrons_per_atom": 9.7, "centre_eV": -3.8, "lower_mark_eV": -4.6, "upper_mark_eV": -3.0}, "Al 3p": {"electrons_per_atom": 2.5, "centre_eV": -2.67, "lower_mark_eV": -6.0, "upper_mark_eV": -0.4}}, "states_at_the_fermi_level_per_eV_per_atom": 0.54, "mean_states_per_eV_per_atom_in_ranges_from_the_fermi_level": {"−1.5 to 0 eV": 0.54, "−0.3 to 0 eV": 0.63, "0 to 0.3 eV": 0.44, "0 to 1.5 eV": 0.5}, "shares_at_the_fermi_level_percent": {"Sc 3d": 49, "Al 3p": 28, "Pd 4d": 5, "Cu 3d": 1, "the rest": 16}, "states_at_the_fermi_level_per_eV_per_atom_of_its_element": {"Sc 3d": 0.8, "Pd 4d": 0.13, "Cu 3d": 0.068, "Al 3p": 0.45}}, "ground_state": {"method": "r²SCAN", "program": "our DFT code", "energy_above_hull_meV_per_atom": 4, "magnetic_order": "none"}, "notes_on_the_results": {"notes": ["Within 1.5 eV of the Fermi level the density of states, per eV and atom and averaged over about 0.1 eV, is highest (0.87) at +1.35 eV. Within 1.5 eV of the Fermi level it is lowest (0.27) at +0.50 eV."]}, "run_times": {"this_property": ["Our DFT code, r²SCAN single point with density of states (9 atoms, 360 k-points, 2,299-point k-mesh for the density of states): 18 s on 16 vCPUs (AMD EPYC)."]}}